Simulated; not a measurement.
{"formula": "Sr3WO6", "space_group": "C2/m", "property": "orbital make-up of the electronic states", "method": {"name": "r²SCAN, with Löwdin's projections of the states", "program": "our DFT code", "known_error": "In our tests on 61 crystals, our DFT code and VASP agreed within 0.05 eV on a centre and 1 point on a share nine times in ten, but another choice of orbitals often changes a share by 10 to 60% of itself, and typically moves a centre by 0.1 eV, or by 0.3 for an early metal's d and 0.7 for a metal's p."}, "notes": ["Our DFT code projects the states on free atoms' orbitals, made orthogonal by Löwdin's method, and our own script averages over energy, so counts and shares are approximate.", "A shell's centre is the mean energy of the middle 80% of its filled states, over all its element's atoms, and its marks are the means around their 10% and 90% points. Its count includes its share of the bonds, so a formally empty shell has one too.", "What a shell has below the lowest energy that is counted, as in the 2s bands of N, O and F, is left out, so its count can be short.", "Energies are from the valence-band top, and states are counted down to −12 eV. A shell may have gaps between its marks, so its centre is a mean and needn't be a level. Weight in a distant band can pull a mark far out, and the centre too.", "The shares of the highest filled and the lowest empty state are means over any states that are degenerate with them. Those within 0.3 eV can differ, since a flatter band nearby can outweigh that state.", "The rest of the states lies in shells that aren't named, such as most elements' outer s, or in no orbital, as between the atoms. Most metals' empty p shells aren't projected on, so their neighbours' counts and shares take in part of that weight.", "The empty d shell of Sr is projected on for the shares, and not for the counts.", "The d shell of Sr is wide enough to take in part of the neighbours' states, so its weight in the filled states can be too high.", "These states are calculated without spin–orbit coupling, which would split W 5d.", "The remaining notes are on the crystal's structure and ground state.", "In a wide-gap oxide of Ti, V, Nb, Ta, Mo or W, the gap in r²SCAN is typically 0 to 15% below the measured edge of absorption, by our tests."], "structure": {"cell": {"a": 10.099, "b": 5.902, "c": 5.984, "beta": 123.55}, "sites": [["Sr", "2a", 0, 0, 0], ["Sr", "4i", 0.2445, 0, 0.7233], ["W", "2d", 0, 0.5, 0.5], ["O", "4i", 0.2878, 0, 0.1789], ["O", "8j", 0.0637, 0.2712, 0.3479]], "relaxed_in": "r²SCAN", "starting_structure": "a calculated one from the Alexandria database"}, "values": {"filled_shells": {"W 5d": {"electrons_per_atom": 3.0, "centre_eV": -3.88, "lower_mark_eV": -4.2, "upper_mark_eV": -3.5}, "O 2p": {"electrons_per_atom": 5.1, "centre_eV": -1.79, "lower_mark_eV": -4.0, "upper_mark_eV": -0.4}}, "shares_within_0.3_eV_of_the_valence_band_top_percent": {"O 2p": 95, "Sr 4d": 3, "the rest": 2}, "shares_within_0.3_eV_of_the_conduction_band_bottom_percent": {"W 5d": 62, "Sr 4d": 19, "O 2p": 16, "the rest": 4}, "shares_of_the_highest_filled_state_percent": {"O 2p": 96, "Sr 4d": 1, "the rest": 2}, "shares_of_the_lowest_empty_state_percent": {"W 5d": 63, "Sr 4d": 24, "O 2p": 9, "the rest": 4}}, "ground_state": {"method": "r²SCAN", "program": "our DFT code", "energy_above_hull_meV_per_atom": 25, "magnetic_order": "none"}, "notes_on_the_results": {"notes": ["The remaining notes are on the crystal's structure and ground state.", "The crystal lies 25 meV per atom above another structure of this formula, one from the Materials Project in space group P1."]}, "run_times": {"this_property": ["Our DFT code, r²SCAN single point with density of states, 2 runs (10 atoms, 5×5×5 k-mesh, 1,584-point k-mesh for the density of states): 19 to 21 s each on 16 vCPUs (AMD EPYC).", "Of these, the runs added for the analysis of the shells (methods run: r²SCAN) used 5.1 vCPU-minutes.", "Of these, the runs added for the analysis of the band edges (methods run: r²SCAN) used 5.6 vCPU-minutes.", "A calculation may also rest on runs that weren't added for it."]}}